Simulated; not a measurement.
{"formula": "CaTe2", "space_group": "Pa-3", "property": "point defect", "of": {"defect": "Te vacancy"}, "method": {"name": "HSE06 supercell at one k-point, with the atoms held where r²SCAN+rVV10 left them after a search in PBEsol, and corrected for its size", "program": "VASP 6.6.1, with our DFT code for the band gap and the permittivities, and pydefect 0.10.1 for the correction", "known_error": "Seven anion vacancies' levels were 0.5 eV from measured ones on average."}, "notes": ["Charges from +2 to −2 were calculated, in a supercell of 48 atoms whose images lie 13.0 Å apart. There, at one mean-value k-point, away from Γ, VASP relaxed 15 defect structures with PBEsol, and then, with r²SCAN+rVV10, the best at each charge that the defect held. A relaxation stops, often at its first step in the second functional, once it is predicted to gain under 4 meV more in the first or 8 meV in the second, and that gain is counted. One that runs out of steps may have up to 50 meV left. The size correction (after Kumagai and Oba) uses a static permittivity of 8.9.", "Only the nearest neighbours are listed, so longer bonds may be left out.", "The remaining notes are on the crystal's structure and ground state.", "The gap in r²SCAN+rVV10 is typically 20 to 30% too narrow, by our tests.", "With spin–orbit coupling a gap in r²SCAN+rVV10 is usually too narrow, so it needn't be nearer the real one than the gap without."], "caution": "Some of these results are doubtful; see the notes after them.", "structure": {"cell": {"a": 7.522}, "sites": [["Ca", "4a", 0, 0, 0], ["Te", "8c", 0.3937, 0.3937, 0.3937]], "relaxed_in": "r²SCAN+rVV10", "starting_structure": "a guess, made by putting other elements into another crystal's structure, and relaxing or resizing it with learned potentials"}, "values": {"host_band_gap_eV": 2.59, "stable_charges": null, "transition_levels": [{"charges": "+2/0", "above_valence_band_eV": 0.25, "below_conduction_band_eV": 2.34}, {"charges": "0/-2", "above_valence_band_eV": null, "below_conduction_band_eV": null}]}, "ground_state": {"method": "r²SCAN+rVV10", "program": "our DFT code", "energy_above_hull_meV_per_atom": 86, "magnetic_order": "none"}, "notes_on_the_results": {"notes": ["VASP then ran HSE06 on five of the defect's structures and on the perfect cell, with the atoms held. Those are the states that were stable in r²SCAN or might become so, and the hybrid hasn't tested any other charge. The valence-band top is the perfect cell's highest level, moved by r²SCAN's step from its k-point to the true top, and the gap of 2.6 eV is HSE06's by our DFT code. These values leave out spin–orbit coupling, which narrows the ground state's gap by 0.12 eV.", "The study in r²SCAN has these doubts. At a charge of −2, but for the move of the conduction-band bottom to HSE06's, electrons are bound hardly more deeply than in the perfect crystal, if at all, and may lie on the host. So that charge isn't counted. Whether a charge more negative than 0 is stable isn't known, since that turns on an energy that this method can't give. The hybrid ran only on its structures, so a level beside a charge of −2 isn't settled here either.", "As the Fermi level rises through the gap, the defect's charge seems to go from +2 to 0, then −2. (+2/0) lies 0.25 eV above the valence-band top and 2.34 eV below the conduction-band bottom. It takes more than one electron at once (negative U), and there the charge +1 lies 0.43 eV higher. (0/−2) isn't settled, and came out 2.14 eV above the valence-band top and 0.45 eV below the conduction-band bottom. It takes more than one electron at once, but there the charge −1 lies 0.10 eV higher, so near that a negative U isn't shown.", "Counting from the valence-band top, the study from r²SCAN+rVV10's energies, in the same gap, has (+2/0) at 0.08 eV; (0/−2) at 2.09 eV. Not all of that study's levels are settled.", "At a charge of 0, one Te atom nearby moves 1.4 Å, to lie between two empty sites, and then has 6 Ca at 3.43 to 3.52 Å. At a charge of −2, one Te atom nearby moves 1.1 Å towards the site, and then has 4 Ca at 2.95 to 3.21 Å, while one other Te atom moves 1.1 Å towards the site. At a charge of +2, one Te atom nearby moves 1.1 Å towards the site, and then has 2 Te at 2.80 Å and 2 Ca at 3.18 to 3.26 Å.", "That near the valence-band top, and at so high a charge, (+2/0) may not lie in the gap at all, given the error of the correction for the cell's size.", "HSE06 often makes so wide a gap too narrow, by a few tenths of an eV or, in the widest, by over 2 eV, so levels may lie further from one edge or both than is given, and one just inside the true gap may be missed.", "The remaining notes are on the crystal's structure and ground state.", "Another structure of this formula, one built by analogy with a form of BaTe₂, in space group I4/mcm, lies 40 meV per atom below the crystal."]}, "run_times": {"this_property": ["Our DFT code, r²SCAN single point, 2 runs (12 atoms): 3 s (3×3×3 k-mesh) and 4 s (5×5×5 k-mesh) on 4 vCPUs (AMD EPYC).", "Our DFT code, r²SCAN single point with band energies, 4 runs (12 atoms): from 5 s (3×3×3 k-mesh, bands at 17 k-points) to 7 s (54 k-points, bands at 4 k-points) on 4 vCPUs, summing to 25 s.", "Our DFT code, HSE06 single point with band energies (12 atoms, 3×3×3 k-mesh, bands at 3 k-points): 71 s on 16 vCPUs (Intel Xeon).", "Our DFT code, r²SCAN DFPT Γ-point phonons, permittivity and Born charges with their ground state (12 atoms, 32 k-points, further k-points of its own for the field's response): 58 s on 16 vCPUs (Intel Xeon).", "pydefect, finite-size charge corrections, 20 runs: 1 to 4 s each on 4 vCPUs, summing to 44 s.", "Its runs, timed or not, include those on the perfect crystal, and the semilocal search for the defect's structures."]}}